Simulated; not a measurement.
{"formula": "Li2TaNbO6", "space_group": "R3", "property": "electric field gradients and quadrupole couplings", "method": {"name": "r²SCAN", "program": "dft", "known_error": "In our tests on 74 crystals, 83 quadrupole couplings of various elements lay typically 10% from the measured ones, and within 25% four times in five, though small ones can be far off."}, "notes": ["The gradients are for atoms at rest. Vzz is the tensor's principal value of largest size. A coupling is the size of eQVzz/h, for the isotope's tabulated quadrupole moment Q (Stone, IAEA, INDC(NDS)-0833, 2021). A site's number counts its element's sites in the structure's order.", "Spin–orbit coupling is left out, which can move the gradients at and beside Ta. In our tests it moved some heavy elements' by next to nothing, and Bi's in Bi₂Se₃ by over half.", "The remaining notes are on the crystal's structure and ground state.", "In a wide-gap oxide of Ti, V, Nb, Ta, Mo or W, the gap in r²SCAN is typically 0 to 15% below the measured edge of absorption, by our tests."], "caution": "Some of these results are doubtful; see the notes after them.", "structure": {"cell": {"a": 5.136, "c": 13.84}, "sites": [["Li", "3a", 0, 0, 0], ["Li", "3a", 0, 0, 0.4965], ["Ta", "3a", 0, 0, 0.7152], ["Nb", "3a", 0, 0, 0.2159], ["O", "9b", 0.0456, 0.3437, 0.7814], ["O", "9b", 0.0466, 0.7029, 0.2817]], "relaxed_in": "r²SCAN", "starting_structure": "an ordered model of a disordered alloy, made by putting other elements into a structure from the Materials Project or the Crystallography Open Database and relaxing it with the learned potential PET-OMat"}, "values": {"sites": {"Li1": {"Vzz_1e21_V_per_m2": 0.056, "asymmetry": 0.0, "isotope": "7Li", "quadrupole_coupling_size_MHz": 0.054, "highest_NQR_line_MHz": 0.027}, "Li2": {"Vzz_1e21_V_per_m2": 0.084, "asymmetry": 0.0, "isotope": "7Li", "quadrupole_coupling_size_MHz": 0.081, "highest_NQR_line_MHz": 0.041}, "Ta": {"Vzz_1e21_V_per_m2": 7.07, "asymmetry": 0.0, "isotope": "181Ta", "quadrupole_coupling_size_MHz": 542, "highest_NQR_line_MHz": 116}, "Nb": {"Vzz_1e21_V_per_m2": 2.09, "asymmetry": 0.0, "Vzz_axis": "along c", "isotope": "93Nb", "quadrupole_coupling_size_MHz": 16.2, "highest_NQR_line_MHz": 2.7}, "O1": {"Vzz_1e21_V_per_m2": 2.03, "asymmetry": 0.76, "isotope": "17O", "quadrupole_coupling_size_MHz": 1.25, "highest_NQR_line_MHz": 0.345}, "O2": {"Vzz_1e21_V_per_m2": 2.07, "asymmetry": 0.87, "isotope": "17O", "quadrupole_coupling_size_MHz": 1.28, "highest_NQR_line_MHz": 0.346}}}, "ground_state": {"method": "r²SCAN", "program": "dft", "energy_above_hull_meV_per_atom": 2, "magnetic_order": "none"}, "notes_on_the_results": {"notes": ["By Löwdin's projections, Nb's d orbitals hold 3.02 electrons, and dxy + dx²−y² − (dxz + dyz)/2 − dz² is +0.01, with z along the axis of Vzz. These counts move charge from anions to cations, so they compare only between sites with like neighbours, and to about 0.03 electron. A positive imbalance makes Vzz more positive, but uneven p orbitals, which aren't counted, often outweigh it.", "Where the asymmetry is near 1, Vzz's sign and axis say little."]}, "run_times": {"this_property": ["r²SCAN single point with electric field gradients (10 atoms, 432 k-points): 12 s on 4 vCPUs (AMD EPYC).", "r²SCAN single point (10 atoms, 432 k-points): 16 s on 4 vCPUs (AMD EPYC).", "Together these used 1.9 vCPU-minutes."]}}